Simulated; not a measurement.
{"formula": "LaNb7O19", "space_group": "P321", "property": "pair of antisites", "of": {"defect": "La and Nb on each other's sites", "charge": 0}, "method": {"name": "r²SCAN supercell, relaxed in a fixed cell", "program": "dft", "known_error": "It wasn't checked against measurement; in seven tests a larger cell changed it by up to 0.34 eV, and may change it by more where the two atoms aren't neighbours or leave their sites."}, "notes": ["Only the neutral defect was calculated, though in a crystal with a gap a charged one may cost less.", "An element's sites are numbered in the order in which the structure lists them.", "The remaining notes are on the crystal's structure and ground state.", "The gap in r²SCAN is typically 20 to 30% too narrow, by our tests."], "values": {"energy_to_exchange_two_nearby_atoms_eV": null}, "structure": {"cell": {"a": 6.255, "c": 20.11}, "sites": [["La", "2d", "1/3", "2/3", 0.1537], ["Nb", "2d", "1/3", "2/3", 0.8414], ["Nb", "3e", 0.6448, 0, 0], ["Nb", "3f", 0.359, 0, 0.5], ["Nb", "6g", 0.0004, 0.359, 0.3124], ["O", "2d", "1/3", "2/3", 0.0226], ["O", "2d", "1/3", "2/3", 0.2854], ["O", "2d", "1/3", "2/3", 0.511], ["O", "2d", "1/3", "2/3", 0.6821], ["O", "3e", 0.2429, 0, 0], ["O", "3f", 0.757, 0, 0.5], ["O", "6g", -0.0002, 0.7546, 0.6927], ["O", "6g", 0.0347, 0.4133, 0.4032], ["O", "6g", 0.0537, 0.4287, 0.7907], ["O", "6g", 0.0575, 0.6206, 0.9058]], "relaxed_in": "r²SCAN", "starting_structure": "a measured one from the Crystallography Open Database"}, "ground_state": {"method": "r²SCAN", "program": "dft", "energy_above_hull_meV_per_atom": 0, "magnetic_order": "none"}, "notes_on_the_results": {"notes": ["Its energy isn't settled. Of the 105 atoms over 5.1 Å away, it moves 1 by more than the 0.5 Å that is allowed. The largest such move is O's 0.52 Å, so the supercell may be too small for it, or the crystal unstable. The crystal itself has a lower form, into which the defect lets it relax. With both atoms back on their own sites, the supercell of 162 atoms relaxes to 2 meV per atom under the crystal, or 0.31 eV in all. There O has moved furthest, by 0.25 Å, and to within 0.1 Å the space group is P1. In a supercell of 162 atoms that repeats every 10.8 Å, the calculation gave 2.65 eV for the exchange of La–Nb1 (3.61 Å). The swap is set against the supercell relaxed without it, which lies 0.31 eV under the undistorted crystal. A lone swap's energy in this crystal may be very different, so nothing here counts as a value. A learned potential (PET-OMat) gave DFT its first guess."]}, "run_times": {"this_property": ["Choice of a supercell: 2 s on 16 vCPUs (AMD EPYC).", "The learned potential PET-OMat, relaxations of a supercell with an antisite pair (162 atoms, 4 defect positions): 6.9 min on 16 vCPUs (AMD EPYC).", "r²SCAN relaxation in a fixed cell, 3 runs (162 atoms, 4 k-points): from 2.4 min (11 steps) to 4.1 min (12 steps) on 16 vCPUs (AMD EPYC), summing to 9.0 min.", "r²SCAN single point, 7 runs: from 21 s (54 atoms, 36 k-points) to 2.9 min (162 atoms, 12 k-points) on 16 vCPUs (AMD EPYC), summing to 13 min.", "r²SCAN single point (54 atoms, 12 k-points): 37 s on 4 vCPUs (AMD EPYC).", "Together these used 7.9 vCPU-hours.", "Its runs, timed or not, include those on the perfect crystal."]}}